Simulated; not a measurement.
{"formula": "CsIn5Br6", "space_group": "C2/m", "property": "Bader charges", "method": {"name": "r²SCAN+rVV10, with Bader's analysis of the density", "program": "our DFT code", "known_error": "In our tests on over 100 crystals, our DFT code's and VASP's mean charges of an element differed by 0.01 e in the median, and by about 0.3 e at most, in perchlorates, where our DFT code's match a calculation with all the electrons."}, "notes": ["A Bader charge is not an oxidation state: in a salt it's usually smaller, and in an alloy it also counts how the atoms share the space.", "Our own script averages the atoms' charges, and gives any maximum of the density on a bond between two like atoms of a non-metal or metalloid to those atoms.", "The remaining notes are on the crystal's structure and ground state.", "The gap of a halide in r²SCAN+rVV10 is typically 25 to 35% too narrow, by our tests."], "values": {"mean_charges_e": {"Cs": 0.83, "In": 0.7, "Br": -0.72}, "mean_basin_volumes_Å3": {"Cs": 39.3, "In": 31.6, "Br": 39.1}}, "structure": {"cell": {"a": 8.312, "b": 12.836, "c": 8.366, "beta": 104.63}, "sites": [["Cs", "2a", 0, 0, 0], ["In", "2d", 0, 0.5, 0.5], ["In", "4g", 0, 0.321, 0], ["In", "4h", 0, 0.15, 0.5], ["Br", "4i", 0.3117, 0, 0.7962], ["Br", "8j", 0.2202, 0.3176, 0.7146]], "relaxed_in": "r²SCAN+rVV10", "starting_structure": "a calculated one from the Alexandria database"}, "ground_state": {"method": "r²SCAN+rVV10", "program": "our DFT code", "energy_above_hull_meV_per_atom": 75, "magnetic_order": "none"}, "run_times": {"this_property": ["Our DFT code, r²SCAN+rVV10 single point with Bader charges (12 atoms, 100 k-points): 7 s on 16 vCPUs (AMD EPYC)."]}}